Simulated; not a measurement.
{"formula": "Ca2B5O9Cl·H2O", "space_group": "P1", "property": "Seebeck coefficient against doping and temperature", "of": {"carriers": "electrons"}, "method": {"name": "Boltzmann equation at a constant relaxation time, on r²SCAN's bands with spin–orbit coupling", "program": "The DFT code and BoltzTraP2 26.3.1", "known_error": "In our only tests with gaps over 1 eV in r²SCAN, on three oxides and TiCoSb, whose gaps reach 2.2 eV, it fell short of all 14 measured coefficients, typically by a third."}, "notes": ["BoltzTraP2 interpolated the bands from 215 k-points that symmetry leaves distinct, and misses further points near the edges by about 1 meV.", "Each mass is that of one parabolic band with as many electrons and the same conductivity or Seebeck coefficient.", "The values without an axis are for grains of all orientations side by side. In so low a symmetry the axes are the conductivity's principal ones, which are found anew at each doping and temperature.", "While one sign of carrier conducts, the coefficient depends on how the relaxation time changes with energy, and not on its length. The second set of values has scattering in proportion to the density of states, which in doped crystals missed measurements by more, nearly always falling short, and sometimes had the wrong sign.", "The highest power factor is sought among the dopings of 10¹⁷ to 10²¹ per cm³ that give the coefficient the carriers' own sign, and leave the Fermi level within 0.5 eV of the gap.", "Doping only moves the Fermi level in the static crystal's bands, which is crude at 10²¹ per cm³. Phonon drag and polarons are left out, and whether the crystal can be so doped or so heated isn't calculated.", "The remaining notes are on the crystal's structure and ground state.", "The gap in r²SCAN is typically 20 to 30% too narrow, by our tests."], "caution": "Some of these results are doubtful; see the notes after them.", "values": {"net_doping_per_cm3": [1e+18, 1e+19, 1e+20, 1e+21], "seebeck_coefficient_microvolt_per_K": {"300 K": [-425, -233, -80, null], "600 K": [-516, -320, -142, -39], "900 K": [-571, -374, -187, -56]}, "seebeck_coefficient_with_scattering_by_density_of_states_microvolt_per_K": {"300 K": [-374, -187, -51, null], "600 K": [-464, -269, -98, 6], "900 K": [-515, -318, -134, 1]}, "seebeck_coefficient_by_axis_microvolt_per_K": {"best conducting": {"300 K": [-427, -235, -82, null], "600 K": [-520, -324, -146, -50], "900 K": [-578, -381, -195, -73]}, "second": {"300 K": [-425, -232, -79, null], "600 K": [-515, -319, -140, -30], "900 K": [-567, -370, -183, -42]}, "third": {"300 K": [-424, -232, -78, null], "600 K": [-513, -317, -138, -25], "900 K": [-565, -367, -180, -38]}}, "conductivity_over_relaxation_time_1e18_per_ohm_m_s": {"300 K": [0.047, 0.47, 4.4, null], "600 K": [0.045, 0.44, 4.3, 30], "900 K": [0.042, 0.42, 4.0, 29]}, "conductivity_over_relaxation_time_by_axis_1e18_per_ohm_m_s": {"best conducting": {"300 K": [0.055, 0.55, 5.3, null], "600 K": [0.053, 0.53, 5.2, 44], "900 K": [0.051, 0.51, 5.0, 42]}, "second": {"300 K": [0.044, 0.44, 4.1, null], "600 K": [0.041, 0.41, 3.9, 25], "900 K": [0.039, 0.39, 3.7, 24]}, "third": {"300 K": [0.042, 0.42, 3.9, null], "600 K": [0.039, 0.39, 3.7, 22], "900 K": [0.036, 0.36, 3.4, 20]}}, "fermi_level_above_the_conduction_band_bottom_eV": {"300 K": [-0.06, 0.0, 0.12, null], "600 K": [-0.18, -0.06, 0.1, 0.49], "900 K": [-0.32, -0.14, 0.07, 0.47]}, "conductivity_mass_in_electron_masses": {"300 K": [0.6, 0.61, 0.64, null], "600 K": [0.63, 0.63, 0.66, 0.93], "900 K": [0.67, 0.67, 0.7, 0.98]}, "seebeck_mass_in_electron_masses": {"300 K": [0.59, 0.59, 0.6, null], "600 K": [0.6, 0.6, 0.61, 0.64], "900 K": [0.61, 0.61, 0.61, 0.63]}, "highest_power_factor_over_relaxation_time_1e10_W_per_m_K2_s": {"300 K": 3.2, "600 K": 8.6, "900 K": 15}, "doping_at_that_power_factor_per_cm3": {"300 K": 4e+19, "600 K": 1e+20, "900 K": 2e+20}, "seebeck_coefficient_at_that_power_factor_microvolt_per_K": {"300 K": -129, "600 K": -137, "900 K": -144}, "gap_of_these_bands_eV": 5.8}, "structure": {"cell": {"a": 6.272, "b": 6.464, "c": 6.563, "alpha": 74.04, "beta": 61.78, "gamma": 61.38}, "sites": [["Ca", "1a", 0, 0, 0], ["Ca", "1a", 0.1036, 0.5505, 0.5541], ["H", "1a", 0.6847, 0.5184, 1.0169], ["H", "1a", 0.9235, 0.4782, 0.0678], ["B", "1a", 0.0353, 0.0987, 0.5284], ["B", "1a", 0.3916, 0.997, 0.1326], ["B", "1a", 0.5037, 0.8779, 0.463], ["B", "1a", 0.6225, 0.4296, 0.5481], ["B", "1a", 0.6338, 0.0219, 0.6832], ["O", "1a", 0.1344, 0.0335, 0.2903], ["O", "1a", 0.2446, 0.0572, 0.5883], ["O", "1a", 0.4299, 0.9968, 0.9114], ["O", "1a", 0.469, 0.6551, 0.4997], ["O", "1a", 0.5208, 0.2694, 0.5897], ["O", "1a", 0.5857, 0.9441, 0.205], ["O", "1a", 0.7011, 0.8544, 0.5295], ["O", "1a", 0.8682, 0.3576, 0.5415], ["O", "1a", 0.8796, 0.969, 0.7006], ["O", "1a", 0.8769, 0.4339, 0.9694], ["Cl", "1a", 0.2901, 0.5296, 0.0806]], "relaxed_in": "r²SCAN", "starting_structure": "a measured one from the Crystallography Open Database"}, "ground_state": {"method": "r²SCAN", "program": "dft", "energy_above_hull_meV_per_atom": 0, "magnetic_order": "none"}, "notes_on_the_results": {"notes": ["The bands have a gap of 5.80 eV, against a gap of 5.80 eV without spin–orbit coupling.", "Within 0.3 eV of their bottom, the conduction bands have minima at Γ (one valley).", "A null Seebeck coefficient at one doping is where the Fermi level would lie over 0.5 eV beyond the gap, which wasn't calculated."]}, "run_times": {"this_property": ["r²SCAN+SOC single point with band energies, 3 runs (20 atoms, 4×4×4 k-mesh): from 22 s (bands at 32 k-points) to 43 s (bands at 112 k-points) on 16 vCPUs (AMD EPYC), summing to 1.7 min.", "BoltzTraP2, band interpolation and Boltzmann transport (20 atoms, 22 bands, 215 irreducible k-points): 17 s on 4 vCPUs (AMD EPYC).", "BoltzTraP2, band interpolation and search for valleys (20 atoms, 22 bands, 215 irreducible k-points): 6 s on 4 vCPUs (AMD EPYC).", "Together these used 28 vCPU-minutes."]}}